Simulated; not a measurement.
{"formula": "Ni2InGa", "space_group": "P4/mmm", "property": "optical response and colour of a metal", "method": {"name": "r²SCAN", "program": "dft", "known_error": "In our tests on 21 metals, its reflectance near 633 nm missed the measured one by 4 percentage points in the median, but by 19 to 28 in copper, TiN and AuAl₂, and in an earlier test by 38 in VN."}, "notes": ["The spectrum is that of independent particles, without local fields or spin–orbit coupling. The free electrons' damping isn't calculated, but taken as 0.1 eV. The transitions between bands are smeared by 0.1 eV, and their lifetimes, which would smooth peaks and dips, are left out.", "A reflectance is a flat surface's at normal incidence, and the colour is that of its mirror reflection in daylight. They and ε are means over polarisations. The film is free-standing and has that mean ε, and the sunlight is AM1.5G. The sphere is far smaller than the wavelength, and a value for a range is a mean over photon energy. The dip is the lowest clear local minimum from 390 to 750 nm, and its place is only rough.", "The lowest plasmon is taken as the first energy at which ε₁ rises through zero with an ε₂ under 2, or under 5 if that zero is sharp. The strongest peak of energy loss can lie far higher. Over 8 eV ε₁ often grazes zero, so the plasmon can be many eV wide, and another zero could have counted. Its energy hasn't been tested against measurement."], "values": {"unscreened_plasma_energy_of_free_electrons_eV": 6.62, "least_unscreened_plasma_energy_over_polarisations_eV": 6.0, "polarisation_of_plasmon_and_onset": "across c", "lowest_plasmon_eV": 13.32, "interband_onset_eV": null, "reflectance_percent": {"450 nm": 39, "550 nm": 49, "633 nm": 48, "650 nm": 47}, "permittivity_at_633_nm": {"ε1": 1.2, "ε2": 17}, "dip_in_reflectance": {"wavelength_nm": 710, "reflectance_percent": 45}, "interband_ε2": {"0.5 eV": 13, "0.75 eV": 4.6, "1 eV": 4.0, "1.25 eV": 5.5, "1.5 eV": 9.2, "2 eV": 16, "3 eV": 8.7, "5 eV": 16}, "colour_CIELAB": {"L*": 75, "a*": -3, "b*": 10, "C*": 10}, "sunlight_absorbed_by_an_opaque_piece_percent": 42, "daylight_through_a_10_nm_film_percent": 31, "width_of_hyperbolic_range_eV": 0.0, "absorption_of_a_small_sphere_in_water_um2_per_um3": {"400 to 700 nm": 19, "700 to 1350 nm": 9.4}, "mean_interband_ε2_from_800_to_2500_nm": 6.1}, "structure": {"cell": {"a": 2.942, "c": 6.257}, "sites": [["Ni", "2g", 0, 0, 0.2855], ["In", "1c", 0.5, 0.5, 0], ["Ga", "1d", 0.5, 0.5, 0.5]], "relaxed_in": "r²SCAN", "starting_structure": "a calculated one from the Alexandria database"}, "ground_state": {"method": "r²SCAN", "program": "dft", "energy_above_hull_meV_per_atom": 74, "magnetic_order": "none"}, "notes_on_the_results": {"notes": ["The free electrons' plasma energy is 6.62 eV (6.9 across c and 6.0 along c). The plasmon is given for light polarised across c, where the crystal conducts best. That polarisation's ε₁ first rises through zero at 1.72 eV, but with an ε₂ of 10 that is too damped to count as a plasmon. The lowest zero that is sharp, or has little loss, is the plasmon at 13.32 eV.", "Up to 8 eV, the mean ε₂ of the transitions between bands has local peaks of 16 at 2.0 eV and 19 at 4.9 eV. For light polarised across c, the ε₂ of the transitions between bands is already over 1 at 0.3 eV, the lowest energy that is looked at, so no onset is given. A clear window, in which it stays under 1 just above the plasmon, is looked for only where the plasmon lies under 5 eV.", "At 633 nm, by axis, ε is 1.3 + 12i across c and 1.0 + 25i along c. Depending on the polarisation, it reflects 44% across c and 57% along c, a contrast of 12 points by the unrounded values.", "Between 0.5 and 5 eV, a small sphere of it in water absorbs with its most prominent peak at 4.48 eV, where its cross-section for each volume is 30 μm² per μm³ and ε is 3.1 + 11i for the polarisation that absorbs most. The sphere's plasmon needs ε₁ near −3.5 and a small ε₂.", "From 2.00 eV to 2.92 eV, ε₁ is negative for one polarisation and positive for another, and that is the widest of several such stretches. But to count as hyperbolic it has to be larger in size than ε₂ in both, and no such range is 0.05 eV wide. Within that stretch it comes nearest at 2.71 eV, where ε is 2.3 + 9.1i across c and −2.5 + 9.9i along c.", "The remaining notes are on the crystal's structure and ground state.", "Another structure of this formula, one from Alexandria in space group P6_3/mmc, lies 53 meV per atom below the crystal."]}, "run_times": {"this_property": ["r²SCAN single point with independent-particle optics (4 atoms, 1,152 k-points, 60 bands, k·p interpolation between the k-points): 67 s on 4 vCPUs (Intel Xeon)."]}}